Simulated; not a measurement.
{"formula": "Ba2Cu3Au", "space_group": "Fmmm", "property": "Bader charges", "method": {"name": "r²SCAN, with Bader's analysis of the density", "program": "our DFT code", "known_error": "In our tests on over 100 crystals, our DFT code's and VASP's mean charges of an element differed by 0.01 e in the median, and by about 0.3 e at most, in perchlorates, where our DFT code's match a calculation with all the electrons."}, "notes": ["A Bader charge is not an oxidation state: in a salt it's usually smaller, and in an alloy it also counts how the atoms share the space.", "Our own script averages the atoms' charges, and gives any maximum of the density on a bond between two like atoms of a non-metal or metalloid to those atoms.", "Electrons between the atoms, as in an electride, count as an atom's unless the density has a maximum there.", "The values leave out spin–orbit coupling."], "values": {"mean_charges_e": {"Ba": 1.24, "Cu": -0.48, "Au": -1.03}, "mean_basin_volumes_Å3": {"Ba": 27.6, "Cu": 22.4, "Au": 31.1}}, "structure": {"cell": {"a": 8.938, "b": 8.882, "c": 15.456}, "sites": [["Ba", "8f", 0.25, 0.25, 0.25], ["Ba", "8g", 0.249, 0, 0], ["Cu", "8i", 0, 0, 0.3393], ["Cu", "16m", 0, 0.2405, 0.4198], ["Au", "8i", 0, 0, 0.1672]], "relaxed_in": "r²SCAN", "starting_structure": "a calculated one from the Alexandria database"}, "ground_state": {"method": "r²SCAN", "program": "our DFT code", "energy_above_hull_meV_per_atom": 53, "magnetic_order": "none"}, "run_times": {"this_property": ["Our DFT code, r²SCAN single point with Bader charges (12 atoms, 288 k-points): 16 s on 16 vCPUs (Intel Xeon)."]}}